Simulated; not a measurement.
{"material": "amorphous ScTaO₄ on 4H-SiC", "family": "amorphous insulators on GaN and silicon carbide", "design": {"channel": "4H-SiC", "host": "Sc", "guest": "Ta", "share": 0.5, "nitrogen": 0}, "what": "one cell of amorphous ScTaO₄", "formula": "Sc17Ta17O68", "method": "Quenched from the melt with the learned potential PET-MAD, which also gave the vibrations, and relaxed with its cell in r²SCAN (our DFT code). The gap with vibrations is from one snapshot, so its difference from the gap at rest is noisy. A gap is at Γ. It passes over one filled level for every 20 anions, and up to as many empty ones that are spread over fewer than ten atoms. The optical permittivity is from r²SCAN in VASP.", "check_against_measurements": {"summary": "Barriers for holes were compared with 18 photoemission values from three groups, mostly of simple oxides on GaN. A change of insulator within one group's values was 0.63 eV off, against 1.03 eV for predicting no change, but among the metal oxides alone it was hardly better than predicting no change. Barriers for electrons failed the same check (1.6 eV off, no better than no change), and oxynitrides, the interface's own dipole and the other properties are unchecked.", "properties": {"barrier for holes": {"bar": "missed, with an error in a change of 0.63 eV, where 0.5 was allowed and predicting no change gives 1.03", "least_change_taken_as_resolved": "0.65 eV"}}, "failed": {"barrier for electrons": "an error in a change of 1.63 eV, against a bar of 0.50 and 1.60 for predicting no change"}}, "known_limit": "Against 12 measured cases on GaN and SiC, ten of this method's conduction edges were within about 0.8 eV, as often high as low. MgO's was about 3 eV too low, and that of an oxide of Al and Ti 1.5 eV too high. So a change in the barrier for electrons between insulators was no better than predicting none.", "caveats": ["By our own rule, a cell is partly crystallised if its cations' strongest Bragg peak is over half a perfect crystal's. Glassy ones have 0.15 to 0.4 of it, and some lie between.", "The hybrid's gaps of these glasses can miss those of real films by about 2 eV either way. Silica's is 9.9 eV against a measured 8.9 (Afanas'ev and Stesmans, 2000), and MgO's barriers on GaN are 2.3 eV for holes and 0.1 for electrons, against a measured 1.2 and 2.8 (Supardan and colleagues, 2019)."], "quench_ps": 13.8, "partly_crystallised": false, "density_g_cm3": 5.694, "optical_permittivity_zz": 3.919, "gap_ev": {"r2scan": 4.282, "hse06": 5.379, "dielectric_dependent_pbe0": 6.195, "dielectric_dependent_pbe0_with_vibrations": 5.882}, "cations": {"Sc": {"anions_around": 5.824, "median_bond_angstrom": 2.103}, "Ta": {"anions_around": 5.588, "median_bond_angstrom": 1.968}}, "largest_force_left_ev_angstrom": 0.045, "structure_from_learned_potential": {"lattice_angstrom": [[11.319, 0.0, 0.0], [0.0, 11.319, 0.0], [0.0, 0.0, 11.319]], "sites_fractional": [["O", 0.5341, 0.5241, 0.3771], ["Sc", 0.4126, 0.1733, 0.9457], ["Sc", 0.5116, 0.7393, 0.0547], ["Sc", 0.0324, 0.4729, 0.2362], ["O", 0.3118, 0.4008, 0.2632], ["O", 0.2897, 0.8775, 0.4503], ["O", 0.8107, 0.9294, 0.6933], ["Sc", 0.2759, 0.2999, 0.4155], ["Sc", 0.6867, 0.8891, 0.5543], ["Ta", 0.2962, 0.9511, 0.0785], ["O", 0.7707, 0.3159, 0.9811], ["O", 0.9146, 0.5967, 0.5984], ["Sc", 0.0434, 0.1721, 0.231], ["Ta", 0.7405, 0.8669, 0.8473], ["O", 0.2877, 0.194, 0.5712], ["O", 0.2457, 0.9214, 0.2396], ["O", 0.7542, 0.9393, 0.2125], ["O", 0.6029, 0.5036, 0.9536], ["Ta", 0.4418, 0.8897, 0.7987], ["O", 0.8382, 0.4662, 0.7901], ["Ta", 0.0802, 0.1169, 0.9223], ["Sc", 0.7806, 0.2158, 0.5709], ["O", 0.4166, 0.332, 0.0526], ["O", 0.4666, 0.749, 0.8763], ["O", 0.8984, 0.8127, 0.8875], ["O", 0.4052, 0.9794, 0.9383], ["O", 0.7089, 0.7143, 0.7945], ["O", 0.1629, 0.971, 0.9899], ["O", 0.497, 0.0596, 0.2748], ["Sc", 0.7788, 0.7635, 0.1606], ["O", 0.8085, 0.6226, 0.0299], ["O", 0.0946, 0.3302, 0.1602], ["Ta", 0.6139, 0.0127, 0.1525], ["O", 0.5617, 0.2351, 0.5849], ["O", 0.7767, 0.2203, 0.742], ["O", 0.3271, 0.862, 0.6896], ["O", 0.4525, 0.0421, 0.4831], ["Sc", 0.6366, 0.6774, 0.3706], ["O", 0.4109, 0.5768, 0.0862], ["O", 0.7337, 0.7095, 0.5386], ["O", 0.3427, 0.1093, 0.1069], ["O", 0.1419, 0.5862, 0.1539], ["Ta", 0.987, 0.4209, 0.8279], ["O", 0.5558, 0.2043, 0.8289], ["O", 0.8936, 0.3521, 0.544], ["O", 0.6842, 0.3084, 0.4283], ["Sc", 0.7544, 0.5895, 0.6839], ["O", 0.2208, 0.1976, 0.9418], ["O", 0.3974, 0.3917, 0.568], ["Sc", 0.4641, 0.4543, 0.2078], ["O", 0.1185, 0.99, 0.5283], ["O", 0.4685, 0.2851, 0.3728], ["Ta", 0.5471, 0.4072, 0.4986], ["O", 0.845, 0.8891, 0.459], ["O", 0.5956, 0.1205, 0.0312], ["O", 0.0156, 0.0053, 0.3038], ["O", 0.6308, 0.4861, 0.6129], ["O", 0.6647, 0.8546, 0.0064], ["O", 0.8986, 0.2092, 0.3169], ["Sc", 0.84, 0.0371, 0.3558], ["O", 0.8631, 0.4383, 0.181], ["O", 0.5956, 0.9129, 0.733], ["O", 0.1301, 0.7225, 0.9452], ["O", 0.487, 0.8936, 0.156], ["O", 0.9768, 0.5601, 0.3976], ["Ta", 0.7098, 0.1869, 0.8849], ["Ta", 0.1353, 0.9105, 0.3751], ["Ta", 0.5626, 0.1484, 0.406], ["Ta", 0.9694, 0.6987, 0.9834], ["O", 0.7716, 0.0355, 0.9007], ["O", 0.3901, 0.0786, 0.7343], ["Sc", 0.4263, 0.9113, 0.3485], ["Ta", 0.2425, 0.6306, 0.0346], ["O", 0.3257, 0.7796, 0.0609], ["Sc", 0.2962, 0.0042, 0.5838], ["O", 0.6823, 0.145, 0.2619], ["Sc", 0.4277, 0.4537, 0.9272], ["O", 0.0006, 0.1218, 0.0624], ["O", 0.3772, 0.3251, 0.8083], ["Sc", 0.7665, 0.3102, 0.2685], ["O", 0.6387, 0.4099, 0.1731], ["O", 0.1243, 0.3909, 0.4362], ["Ta", 0.0082, 0.4568, 0.5345], ["O", 0.957, 0.7689, 0.1249], ["O", 0.0004, 0.2615, 0.8604], ["O", 0.8083, 0.7013, 0.325], ["O", 0.2647, 0.5184, 0.9182], ["O", 0.2112, 0.1838, 0.3006], ["O", 0.6171, 0.6852, 0.1914], ["Ta", 0.7338, 0.467, 0.0468], ["O", 0.0797, 0.4528, 0.6929], ["O", 0.696, 0.0662, 0.4827], ["O", 0.9118, 0.0987, 0.5436], ["Ta", 0.4149, 0.2346, 0.6758], ["Ta", 0.9076, 0.7183, 0.4707], ["Sc", 0.2635, 0.2752, 0.1474], ["O", 0.5661, 0.8294, 0.4198], ["O", 0.0531, 0.7721, 0.3811], ["O", 0.0392, 0.0284, 0.7734], ["O", 0.0067, 0.5247, 0.9538], ["O", 0.9905, 0.8058, 0.6018], ["Ta", 0.9681, 0.9698, 0.633]]}, "structure_after_r2scan": {"lattice_angstrom": [[11.717, -0.117, -0.147], [-0.117, 11.164, -0.227], [-0.147, -0.227, 10.995]], "sites_fractional": [["O", 0.5359, 0.5229, 0.3853], ["Sc", 0.413, 0.1613, 0.9463], ["Sc", 0.5185, 0.717, 0.0403], ["Sc", 0.0177, 0.4913, 0.2106], ["O", 0.3056, 0.3936, 0.2693], ["O", 0.2879, 0.8951, 0.4023], ["O", 0.8194, 0.9391, 0.6967], ["Sc", 0.2756, 0.2973, 0.419], ["Sc", 0.6974, 0.8903, 0.5558], ["Ta", 0.2695, 0.9408, 0.0476], ["O", 0.7388, 0.3356, 0.9895], ["O", 0.9202, 0.597, 0.6023], ["Sc", 0.0351, 0.1791, 0.2368], ["Ta", 0.7546, 0.8819, 0.8483], ["O", 0.3016, 0.1809, 0.5617], ["O", 0.1845, 0.9102, 0.1876], ["O", 0.7569, 0.9396, 0.2134], ["O", 0.5821, 0.5268, 0.9606], ["Ta", 0.4531, 0.8845, 0.7841], ["O", 0.8511, 0.4834, 0.8078], ["Ta", 0.0743, 0.1273, 0.9189], ["Sc", 0.7798, 0.2209, 0.5721], ["O", 0.4099, 0.323, 0.059], ["O", 0.4705, 0.7425, 0.8618], ["O", 0.9044, 0.8332, 0.9036], ["O", 0.4012, 0.965, 0.9308], ["O", 0.721, 0.7243, 0.7953], ["O", 0.1618, 0.9755, 0.9314], ["O", 0.497, 0.0454, 0.26], ["Sc", 0.7847, 0.7663, 0.1611], ["O", 0.8155, 0.6343, 0.0222], ["O", 0.0838, 0.3392, 0.1673], ["Ta", 0.6169, 0.996, 0.14], ["O", 0.5625, 0.2311, 0.582], ["O", 0.7636, 0.2271, 0.7474], ["O", 0.3544, 0.8486, 0.656], ["O", 0.4666, 0.0296, 0.4777], ["Sc", 0.6521, 0.6639, 0.3742], ["O", 0.4074, 0.5741, 0.1027], ["O", 0.746, 0.7053, 0.5385], ["O", 0.3245, 0.0937, 0.0984], ["O", 0.1604, 0.5965, 0.1854], ["Ta", 0.9905, 0.4319, 0.8512], ["O", 0.5471, 0.2159, 0.8269], ["O", 0.8949, 0.3522, 0.5494], ["O", 0.6837, 0.308, 0.4279], ["Sc", 0.7662, 0.5918, 0.6881], ["O", 0.2064, 0.216, 0.9516], ["O", 0.4079, 0.3876, 0.5757], ["Sc", 0.4574, 0.4369, 0.2187], ["O", 0.1215, 0.9833, 0.5227], ["O", 0.4719, 0.2803, 0.3657], ["Ta", 0.5517, 0.4029, 0.5042], ["O", 0.8539, 0.8919, 0.4651], ["O", 0.5788, 0.1105, 0.0231], ["O", 0.0041, 0.0119, 0.3086], ["O", 0.6417, 0.4822, 0.6211], ["O", 0.6646, 0.862, 0.0045], ["O", 0.8871, 0.2142, 0.3076], ["Sc", 0.8378, 0.0432, 0.3551], ["O", 0.8436, 0.453, 0.1816], ["O", 0.6059, 0.9175, 0.734], ["O", 0.1338, 0.7329, 0.9717], ["O", 0.5242, 0.8539, 0.1729], ["O", 0.9873, 0.5509, 0.3975], ["Ta", 0.6959, 0.1985, 0.8917], ["Ta", 0.1257, 0.912, 0.3511], ["Ta", 0.564, 0.1436, 0.3969], ["Ta", 0.9738, 0.7124, 0.9933], ["O", 0.7694, 0.0519, 0.9174], ["O", 0.3942, 0.0702, 0.7324], ["Sc", 0.4484, 0.8944, 0.3442], ["Ta", 0.2456, 0.6326, 0.0554], ["O", 0.3399, 0.7806, 0.0609], ["Sc", 0.3023, 0.9954, 0.566], ["O", 0.6754, 0.1418, 0.2534], ["Sc", 0.4145, 0.4499, 0.9353], ["O", 0.0094, 0.1081, 0.0655], ["O", 0.3669, 0.3171, 0.8107], ["Sc", 0.7572, 0.3115, 0.259], ["O", 0.6261, 0.4081, 0.1827], ["O", 0.1347, 0.3762, 0.4738], ["Ta", 0.0139, 0.4551, 0.5427], ["O", 0.9608, 0.776, 0.1435], ["O", 0.9839, 0.2698, 0.8766], ["O", 0.8152, 0.6974, 0.3233], ["O", 0.2552, 0.5127, 0.9349], ["O", 0.202, 0.1796, 0.2957], ["O", 0.6462, 0.6463, 0.1707], ["Ta", 0.7102, 0.4993, 0.067], ["O", 0.0742, 0.4633, 0.7137], ["O", 0.6969, 0.0654, 0.4785], ["O", 0.9097, 0.1083, 0.5335], ["Ta", 0.4216, 0.2303, 0.6771], ["Ta", 0.9164, 0.7146, 0.4733], ["Sc", 0.2485, 0.2702, 0.142], ["O", 0.5809, 0.8146, 0.423], ["O", 0.0504, 0.7726, 0.3793], ["O", 0.0303, 0.0525, 0.758], ["O", 0.0132, 0.5334, 0.9938], ["O", 0.9932, 0.807, 0.607], ["Ta", 0.9709, 0.9769, 0.6155]]}, "run_times": ["r²SCAN and HSE06 on the channel's crystal in our DFT code (8 atoms): 8 s on 16 vCPUs (Intel Xeon).", "melt, quench and vibrations of the glass with PET-MAD, 6 runs (102 atoms): 1,487 to 1,581 s each on 4 vCPUs (AMD EPYC).", "r²SCAN relaxation of the glass in our DFT code, 6 runs (102 atoms): 207 to 460 s each on 16 vCPUs (AMD EPYC).", "levels of the glass in our DFT code, once with HSE06 and twice with dielectric-dependent PBE0, 6 runs (102 atoms): 228 to 411 s each on 16 vCPUs (AMD EPYC).", "melt and quench of the insulator on the channel with PET-MAD, 10 runs (276 atoms): 1,084 to 2,004 s each on 16 vCPUs (AMD EPYC).", "r²SCAN relaxation of the stack in our DFT code, 10 runs (372 atoms): 209 to 361 s each on 16 vCPUs (AMD EPYC)."]}